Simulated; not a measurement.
{"material": "amorphous Hf₆₀Zr₄₀ oxide", "family": "amorphous high-κ oxides", "design": {"base": "Hf", "second": "Zr", "second_percent": 40, "third": null, "third_percent": 0, "fourth": null, "fourth_percent": 0, "nitrogen": 0}, "nominal_atomic_percent": {"Hf": 20.0, "O": 66.67, "Zr": 13.33}, "method": "One cell of this glass, which learned potentials quenched from the melt and DFT then relaxed. One cell's values scatter about the glass's. Springs kept the hot anions from pairing. So fast a quench leaves more disorder than a real glass has, and the composition may really crystallise or unmix. VASP then calculated the cells in r²SCAN+rVV10 at one k-point, without spin. A cell counts as relaxed if no force is over 0.15 eV/Å. A learned potential proposes how the ions follow a strain or a field, and directions in which it slides are pinned. That can leave one cell's modulus a fifth too high. The moduli are Voigt's averages, an upper bound. Neighbours are counted within 1.32 times the cation's usual distance to its three nearest anions, and their means are over the cations. The mean bond length averages each kind of bond's median. The formation energy is from the elements' crystals and molecules, whose runs had their own cutoff and k-meshes, with no correction. The electrons' responses are plain r²SCAN's. The spectrum is of independent electrons on a finer mesh, with the empty bands raised by HSE06's shift. Tauc's line is fitted where α is 30,000 to 200,000 per cm, and no gap is given where it ends well below the cells' lowest transitions. The index is at 633 nm, from ε∞ in a finite field, with that spectrum's dispersion.", "check_against_measurements": {"summary": "Against measurements on dense films and bulk glasses of oxides and oxynitrides, this method's mean error, and its root-mean-square error in a change, were: density 1% low and 5% (45 cases); Young's modulus 18% low and 21% (29 cases); index 1% high and 3% (34 cases); dielectric constant κ 3% low and 37% (76 cases); Tauc gap 13% low and 23% (31 cases, and 1 with no value). Over amorphous materials of all sorts, they were 1% high and 2% for 50 bond lengths, and 1% high and 13% for 53 coordination numbers. No formation energy or thermal conductivity was compared.", "properties": {"density": {"bar": "met", "least_change_taken_as_resolved": "12%"}, "Young's modulus": {"bar": "missed, with an error in a change of 21% (23% among films), against a bar of 11% and 64% for predicting no change", "least_change_taken_as_resolved": "26%"}, "refractive index": {"bar": "missed, with an error in a change of 4.1% among films, against a bar of 3.5% and 19% for predicting no change", "least_change_taken_as_resolved": "7%"}, "dielectric constant κ": {"bar": "missed, with an error in a change of 37% (45% among films), against a bar of 15% and 90% for predicting no change", "least_change_taken_as_resolved": "57%"}, "Tauc gap": {"bar": "missed, with an error in a change of 23%, against a bar of 9% and 39% for predicting no change", "least_change_taken_as_resolved": "26%"}, "mean bond length": {"bar": "missed, with an error in a change of 2.7% among films, against a bar of 2% and 22% for predicting no change", "least_change_taken_as_resolved": "4%"}, "mean coordination number": {"bar": "missed, with an error in a change of 13% (15% among films), against a bar of 10% and 69% for predicting no change", "least_change_taken_as_resolved": "17%"}}}, "known_limit": "In the comparison with measurements, five of nine films with much La or Zr had a calculated κ of 1.6 to 1.8 times the measured one, though two of LaLuO₃ had a third too little. So a rise in κ that comes from adding either may not be real.", "atoms_in_the_cell": {"Hf": 20, "O": 66, "Zr": 13}, "density_g_per_cm3": 8.108, "youngs_modulus_gpa": 138.025, "mean_coordination": 6.515, "mean_bond_length_angstrom": 2.121, "formation_energy_ev_per_atom": -3.703, "static_dielectric_constant": 20.932, "refractive_index": 2.159, "tauc_gap_ev": 5.258, "bulk_modulus_gpa": 126.648, "shear_modulus_gpa": 52.347, "electronic_dielectric_constant": 4.514, "hse06_gap_between_levels_at_gamma_ev": 5.149, "failures": [], "structure_from_the_learned_potential": {"cubic_cell_side_angstrom": 10.614, "positions_angstrom": {"Hf": [[6.598, 2.283, 3.959], [8.02, 5.568, 2.463], [8.15, 9.122, 7.143], [9.626, 3.364, 0.506], [2.403, 4.882, 4.115], [2.441, 7.174, 7.758], [5.268, 6.891, 3.945], [1.963, 9.592, 10.277], [4.744, 4.491, 6.424], [7.196, 5.183, 9.686], [9.952, 7.014, 8.838], [9.735, 0.353, 1.986], [1.573, 9.763, 6.777], [4.063, 7.317, 0.881], [1.95, 1.893, 5.102], [4.749, 10.022, 5.888], [7.047, 9.536, 3.451], [2.444, 9.501, 3.031], [0.084, 3.836, 7.978], [5.042, 9.252, 8.963]], "O": [[6.18, 8.925, 7.269], [1.416, 0.368, 8.686], [9.278, 4.356, 6.68], [1.751, 6.525, 3.187], [10.112, 10.125, 7.203], [1.956, 3.18, 8.55], [4.069, 8.218, 2.743], [0.239, 2.535, 6.194], [3.529, 8.971, 7.366], [9.205, 7.487, 6.399], [5.784, 2.853, 5.788], [9.878, 6.521, 2.589], [6.754, 4.383, 7.782], [5.72, 8.623, 4.798], [3.355, 8.039, 9.585], [2.817, 5.802, 0.364], [3.421, 3.875, 2.625], [4.467, 3.154, 8.115], [5.061, 5.999, 2.074], [0.338, 1.953, 1.242], [2.309, 0.147, 1.343], [7.872, 6.725, 8.397], [3.067, 3.547, 5.628], [9.277, 3.861, 2.57], [3.452, 2.84, 0.22], [5.233, 4.888, 10.247], [5.154, 0.612, 7.688], [5.538, 2.073, 2.059], [6.673, 10.146, 9.836], [7.13, 7.357, 3.182], [0.966, 5.762, 8.282], [2.945, 0.872, 6.598], [8.827, 8.973, 9.119], [5.815, 0.464, 4.494], [0.023, 10.11, 0.175], [3.812, 5.931, 5.068], [8.307, 2.467, 5.039], [3.094, 9.504, 4.94], [0.997, 8.4, 8.608], [6.136, 5.843, 5.607], [1.2, 3.232, 3.646], [10.133, 1.258, 3.684], [8.681, 1.196, 0.382], [2.117, 8.21, 1.174], [7.716, 6.548, 0.597], [6.473, 4.23, 3.204], [8.659, 9.222, 1.987], [8.347, 9.793, 5.132], [8.065, 0.776, 7.472], [0.648, 5.299, 5.122], [6.437, 2.251, 9.751], [10.25, 7.299, 0.059], [2.779, 1.08, 3.489], [9.34, 4.841, 9.4], [7.743, 0.896, 2.748], [8.695, 5.548, 4.522], [0.586, 8.912, 3.462], [9.961, 2.395, 9.159], [5.688, 7.843, 10.334], [0.633, 4.491, 0.704], [7.619, 4.067, 0.748], [3.761, 0.005, 9.813], [1.398, 7.787, 6.113], [0.848, 0.174, 5.301], [6.193, 9.707, 1.611], [3.792, 5.681, 7.886]], "Zr": [[9.884, 0.354, 9.145], [6.516, 2.16, 7.796], [9.507, 0.82, 5.566], [7.597, 8.551, 0.35], [5.128, 3.987, 1.523], [0.884, 6.39, 1.303], [9.882, 3.788, 4.525], [3.301, 1.512, 8.495], [7.914, 5.76, 6.476], [3.272, 4.446, 9.524], [0.015, 7.171, 4.428], [6.665, 0.974, 0.735], [2.229, 2.215, 1.845]]}}, "structure_relaxed_by_dft": {"cubic_cell_side_angstrom": 10.598, "positions_angstrom": {"Hf": [[6.587, 2.278, 3.956], [8.008, 5.573, 2.466], [8.141, 9.125, 7.129], [9.606, 3.358, 0.507], [2.402, 4.876, 4.092], [2.45, 7.166, 7.727], [5.241, 6.892, 3.949], [1.958, 9.558, 10.259], [4.723, 4.493, 6.413], [7.181, 5.179, 9.669], [9.942, 6.992, 8.803], [9.736, 0.333, 2.014], [1.57, 9.754, 6.766], [4.074, 7.302, 0.878], [1.956, 1.889, 5.104], [4.733, 10.02, 5.889], [7.027, 9.523, 3.459], [2.441, 9.489, 3.03], [0.083, 3.825, 7.959], [5.047, 9.233, 8.948]], "O": [[6.175, 8.916, 7.253], [1.422, 0.367, 8.696], [9.266, 4.361, 6.668], [1.761, 6.541, 3.187], [10.1, 10.118, 7.205], [1.948, 3.175, 8.513], [4.077, 8.221, 2.729], [0.244, 2.538, 6.187], [3.529, 8.951, 7.35], [9.208, 7.476, 6.406], [5.759, 2.849, 5.774], [9.866, 6.518, 2.58], [6.74, 4.383, 7.764], [5.697, 8.614, 4.805], [3.35, 8.002, 9.563], [2.816, 5.788, 0.374], [3.414, 3.872, 2.594], [4.458, 3.152, 8.095], [5.055, 5.987, 2.083], [0.324, 1.944, 1.248], [2.287, 0.143, 1.337], [7.864, 6.706, 8.383], [3.066, 3.551, 5.602], [9.265, 3.865, 2.557], [3.425, 2.794, 0.166], [5.216, 4.889, 10.227], [5.138, 0.603, 7.694], [5.523, 2.065, 2.063], [6.683, 10.124, 9.814], [7.112, 7.351, 3.193], [0.977, 5.746, 8.261], [2.939, 0.876, 6.604], [8.821, 8.95, 9.096], [5.81, 0.462, 4.494], [0.022, 10.075, 0.191], [3.78, 5.947, 5.08], [8.28, 2.471, 5.051], [3.076, 9.493, 4.941], [1.002, 8.392, 8.58], [6.116, 5.82, 5.58], [1.208, 3.221, 3.639], [10.106, 1.302, 3.694], [8.678, 1.169, 0.388], [2.126, 8.193, 1.176], [7.707, 6.528, 0.605], [6.476, 4.224, 3.195], [8.642, 9.2, 1.994], [8.346, 9.773, 5.113], [8.034, 0.759, 7.434], [0.649, 5.286, 5.101], [6.423, 2.242, 9.726], [10.238, 7.291, 0.046], [2.782, 1.071, 3.485], [9.328, 4.829, 9.384], [7.733, 0.899, 2.745], [8.693, 5.557, 4.513], [0.562, 8.926, 3.431], [9.947, 2.387, 9.146], [5.698, 7.829, 10.323], [0.631, 4.485, 0.707], [7.592, 4.047, 0.737], [3.767, 10.571, 9.821], [1.385, 7.786, 6.087], [0.842, 0.18, 5.29], [6.188, 9.69, 1.609], [3.789, 5.67, 7.877]], "Zr": [[9.87, 0.349, 9.157], [6.501, 2.165, 7.767], [9.492, 0.829, 5.577], [7.616, 8.539, 0.348], [5.138, 3.984, 1.514], [0.885, 6.397, 1.305], [9.867, 3.766, 4.511], [3.303, 1.513, 8.532], [7.893, 5.753, 6.454], [3.247, 4.445, 9.503], [0.004, 7.162, 4.442], [6.657, 0.968, 0.737], [2.22, 2.204, 1.837]]}}, "run_times": ["melt and quench on the learned potential PET-MAD-S 1.6 (with VASP's single points, to correct its pressure), 6 runs (99 to 102 atoms): 3,705 to 4,914 s each on 4 vCPUs (Intel Xeon).", "r²SCAN+rVV10 relaxation in VASP, 6 runs (99 to 102 atoms): 340 to 834 s each on 16 vCPUs (AMD EPYC).", "r²SCAN response to a field in VASP, 4 runs (99 to 102 atoms): 1,452 to 2,367 s each on 16 vCPUs (AMD EPYC).", "r²SCAN+rVV10 force constants in VASP, 4 runs (99 to 102 atoms): 559 to 889 s each on 16 vCPUs (AMD EPYC, Intel Xeon).", "r²SCAN+rVV10 elastic constants in VASP, 6 runs (99 to 102 atoms): 806 to 1,573 s each on 16 vCPUs (AMD EPYC, Intel Xeon).", "HSE06 levels in VASP, 4 runs (99 to 102 atoms): 200 to 443 s each on 16 vCPUs (AMD EPYC, Intel Xeon).", "r²SCAN optical spectrum in VASP, 4 runs (99 to 102 atoms): 737 to 1,005 s each on 16 vCPUs (AMD EPYC, Intel Xeon)."]}